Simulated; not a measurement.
{"property": "capture of carriers at a defect's level", "host": "wurtzite AlN", "formula": "AlN", "space_group": "P6_3mc", "defect": "Si on a site of Al", "symbol": "Si_Al", "level": "(0/-1)", "series": ["Capture at the levels of Si_Al in wurtzite AlN", "Capture at the (0/-1) level of Si_Al in wurtzite AlN, alone and with a neighbouring defect", "Capture at the (0/-1) level of defects on a site of Al in wurtzite AlN", "Capture at the (0/-1) level of Si on a cation's site, in several hosts"], "method": "Every value is calculated by DFT, and not measured, in our plane-wave PAW DFT code. Each is under its method's name: the screened hybrid HSE06; DD-r²SCAN, which is r²SCAN with a share of 1/ε∞ = 0.236 of unscreened exact exchange; the middle-range hybrid HISS; or plain r²SCAN, whose gap is too narrow. The cell has 160 sites, on r²SCAN's lattice, with one mean-value k-point and smooth cutoffs centred on 480 eV (HSE06 and HISS) and 510 eV (DD-r²SCAN and r²SCAN). Each charge's start came from a search of many sites, shapes and spins in r²SCAN and HSE06, on an earlier build. HSE06 relaxed those starts. To find two states that a downhill path joins, one charge's structure is then given the other charge and relaxed. Each method relaxed both states at those spins, and followed each along the line through the minima, with closed shells kept unpolarised. Lower electronic states were searched for at both minima's structures, and not at the other points. The points take a looser SCF tolerance than the default, which moved a test's energy by under 0.2 meV. Where the carrier leaves its orbital on the defect, the difference of the two curves is extended as a straight line. Levels have Kumagai and Oba's correction (Phys. Rev. B 89, 195205), and count from that method's own band edges. The ions beyond the cell are added, as a second vibration that a point charge displaces, to the relaxation energies, Huang–Rhys factors, light, barriers and cross-sections. Cross-sections follow Alkauskas, Yan and Van de Walle (Phys. Rev. B 90, 075202), on each method's anharmonic curves. All take HSE06's electron–phonon coupling with the bands within 26 meV of the edge, uncorrected for the cell's charge, and a point charge's Sommerfeld factor at HSE06's harmonic mean mass. That analysis is by our own code. There is no spin–orbit coupling, dispersion term, vibrational entropy or narrowing of the gap by vibrations.", "lab_check": {"result": "This kind missed most of the marks that were set before it was compared with measurements. Only its levels passed. The figures are HSE06's, mostly for Si, Ge and GaN, and no gate oxide or silicon nitride was checked.", "levels": "Passed in HSE06 and DD-r²SCAN, and missed in the other two. 55 of 57 were found, and missed by 0.13 eV on average (10% of the gap), and by up to 0.67. DD-r²SCAN's missed by 0.13, HISS's by 0.18 and r²SCAN's by 0.28. Differences within a host missed by 0.14 eV, which is 90% of their mean size, though those over 0.2 eV had the right sign in 93% of pairs. The only three in oxides (Ga₂O₃ and ZnO) were all about 0.4 eV too shallow (34 to 71% of their depth). HSE06's gaps of GaN and AlN are 8% too narrow, and the other hybrids' 5 to 16% too wide. Oxides' gaps may be further off.", "relaxation_energies": "Missed. 20 were too large by 0.17 eV on average (53% of the measured mean), as an offset and not a factor, and the other hybrids' were larger still. In GaN about 0.07 eV of that comes from how the measured ones are defined. Changes within a host were good to 28%, and those over 0.1 eV had the right sign in 96% of pairs. Ten phonon energies were 37% too low, largely as they leave out the ions beyond the cell.", "light": "Missed. All 16 energies were too low, by 0.45 eV on average (17%; DD-r²SCAN's missed by 12% and HISS's by 11%) and by up to 1.3 in ZnO, though changes over 0.2 eV within a host all had the right sign. Ten widths in GaN were within 11% on average, but their order was unreliable.", "cross_sections": "Missed badly. 30 of 44 got a value. The 16 that release under three times their relaxation energy were off by a median factor of 10, and by up to 10⁵. The other 14 were off by a median factor of about 6,000, and by up to 10¹⁰ or more, nearly all too low, as were all 7 at attractive centres.", "barriers": "Missed. The cross-sections' own had a value for only 11, which missed by 0.02 eV on average, or as much as their size. Of the 16 classical barriers on the curves, 8 were under 0.1 eV, and the rest were 0.12 to 2.3 eV. So a high barrier or a small cross-section here doesn't show that the real capture is slow."}, "known_error": "A random sample, of 69 levels of 25 defects, was repeated in HSE06 in a cell about twice as large, at one k-point. In gaps over 2 eV the levels moved by 0.3% of the gap on average, the relaxation energies by 1.5% of their mean and the barriers by 5% of theirs. In narrower gaps those were 1.3%, 7% and 27%, the last mostly in a few cases. Cross-sections typically moved under twofold, but at worst by over 10⁵ (in Ge). By the later, fuller set of those repeats, about one in nine distances between the minima, and one in seven Huang–Rhys factors, moved by 10% or more. Searching 26 crossings in all coordinates changed their barriers by about 20% of their mean, and lowered 5 by over 0.1 eV. In a small cell, VASP's HSE06 repeated 172 sums of the two relaxation energies to 0.3% of their mean in the wider gaps, and to 0.5% in the narrower. In one more it ended in another electronic state, and was 55% higher. A barrier that rests on an extended curve is rough. Searching 61 defects again, with three times the random moves, found a lower state at 7 of their 183 stable charges (4%).", "definitions": "Q is the mass-weighted distance along the straight line from the higher charge's minimum (x = 0) to the lower's (x = 1). A charge's relaxation energy is its energy at the other's structure above its own minimum. Its phonon energy is from the cell's curvature along Q about that minimum, and its Huang–Rhys factor counts the phonons in its relaxation. A barrier on the curves is the least classical energy at which the two states meet, with the carrier at its band's edge. Tunnelling or a crossing off the line can make a real activation energy far lower, and a repulsive centre's field adds to it. Marcus's is (released − λ)²/4λ, for the mean relaxation energy λ, where the two are within twofold. A capture is inverted if it releases more than the final charge's relaxation energy. Light's energies are vertical ones, between the level and that band's edge. They're given where they lie in the gap and both charges keep the carrier on the defect, and don't show that it glows. A width is at half height, for a Gaussian. It takes one vibration along the line for all those in the cell, and so is narrower than they would give wherever soft and stiff ones both take part. A cross-section is for direct capture by many phonons alone, into one final structure, and is the coefficient over √(3kT/m), with the density-of-states mass. It leaves out capture through excited or hydrogen-like states, other vibrations, Auger capture and light, so a real one can be far larger. The carrier is taken to be in its band, though many oxides trap holes by themselves. A host's atom between the sites, with an empty site beside it, has sometimes just swung aside by about 1 Å, with its bonds whole. A small v is a vacancy.", "notes_with_values_in_HSE06_unless_they_name_another_method": ["Some of these results are doubtful; see the notes after them."], "band_gap_eV": {"HSE06": 5.59, "DD-r²SCAN": 6.65, "HISS": 6.62, "r²SCAN": 4.91}, "level_above_valence_band_eV": {"HSE06": 5.38, "DD-r²SCAN": 6.0, "HISS": 5.94, "r²SCAN": 4.87}, "distance_between_the_minima_u½Å": {"HSE06": 2.64, "DD-r²SCAN": 2.84, "HISS": 2.98, "r²SCAN": 2.59}, "longest_move_of_an_atom_Å": {"HSE06": 0.43, "DD-r²SCAN": 0.46, "HISS": 0.48, "r²SCAN": 0.42}, "part_of_each_relaxation_energy_from_ions_beyond_the_cell_eV": 0.2, "states": [{"charge": 0, "net_spin_μB": 1, "structure_in_HSE06": "One Si lies on a 4-fold site of Al, with 4 N at 1.80 to 1.91 Å.", "relaxation_energy_eV": {"HSE06": 1.87, "DD-r²SCAN": 1.98, "HISS": 2.06, "r²SCAN": 1.82}, "phonon_energy_meV": {"HSE06": 54, "DD-r²SCAN": 55, "HISS": 55, "r²SCAN": 53}, "Huang_Rhys_factor": {"HSE06": 33.0, "DD-r²SCAN": 34.0, "HISS": 35.0, "r²SCAN": 32.0}}, {"charge": -1, "net_spin_μB": 0, "structure_in_HSE06": "One Si lies 0.64 Å from a 4-fold site of Al, with 3 N at 1.80 to 1.81 Å and 2 Al at 2.45 Å.", "relaxation_is_a_rough_one_from_an_extended_curve_in": "HSE06 and r²SCAN", "relaxation_energy_eV": {"HSE06": 1.37, "DD-r²SCAN": 1.44, "HISS": 1.55, "r²SCAN": 1.29}, "phonon_energy_meV": {"HSE06": 48, "DD-r²SCAN": 47, "HISS": 47, "r²SCAN": 48}, "Huang_Rhys_factor": {"HSE06": 26.0, "DD-r²SCAN": 28.0, "HISS": 30.0, "r²SCAN": 25.0}}], "electron_capture": {"reaction": "Si_Al(0) + e⁻ → Si_Al(-1)", "centre": "neutral", "energy_released_eV": {"HSE06": 0.22, "DD-r²SCAN": 0.65, "HISS": 0.68, "r²SCAN": 0.04}, "Marcus's_barrier_eV": {"HSE06": 0.3, "DD-r²SCAN": 0.16, "HISS": 0.18, "r²SCAN": 0.37}, "absorbed_light_that_frees_the_carrier_eV": {"HSE06": 2.09, "DD-r²SCAN": 2.63, "HISS": 2.73, "r²SCAN": 1.86}, "direct_multiphonon_cross_section_at_300_K_cm²": {"HSE06": 3.6e-19, "DD-r²SCAN": 1.7e-16, "HISS": 6.8e-17, "r²SCAN": 1.5e-20}, "its_range_among_the_hybrids_in_decades": 2.7, "in_HSE06": {"coupling_eV_per_u½Å": 0.12, "coupling_taken_at": "Si_Al(-1)", "Sommerfeld_factor_at_300_K": 1.0, "coefficient_at_300_K_cm³_per_s": 7.7e-12, "cross_section_cm²": {"150 K": 5.8e-22, "450 K": 8.2e-18}, "its_activation_energy_near_300_K_eV": 0.23}}, "hole_capture": {"reaction": "Si_Al(-1) + h⁺ → Si_Al(0)", "centre": "attractive", "energy_released_eV": {"HSE06": 5.38, "DD-r²SCAN": 6.0, "HISS": 5.94, "r²SCAN": 4.87}, "barrier_rests_on_an_extended_curve_in": "r²SCAN", "barrier_on_the_curves_eV": {"HSE06": "over 2.5", "DD-r²SCAN": "over 2.5", "HISS": "over 2.5", "r²SCAN": "over 2.5"}, "Marcus's_barrier_eV": {"HSE06": 2.17, "DD-r²SCAN": "over 2.5", "HISS": 2.37, "r²SCAN": 1.76}, "emitted_light_eV": {"HSE06": 3.5, "DD-r²SCAN": 4.02, "HISS": 3.89, "r²SCAN": 3.04}, "its_width_at_0_K_eV": {"HSE06": 0.69, "DD-r²SCAN": 0.69, "HISS": 0.68, "r²SCAN": 0.69}, "doubts_on_the_cross_section": "An attractive centre often captures much faster through its hydrogen-like states.", "direct_multiphonon_cross_section_at_300_K_cm²": {"HSE06": "under 1e-24", "DD-r²SCAN": "under 1e-24", "HISS": "under 1e-24", "r²SCAN": "under 1e-24"}, "in_HSE06": {"coupling_eV_per_u½Å": 0.019, "coupling_taken_at": "Si_Al(-1)", "Sommerfeld_factor_at_300_K": 16.0}}, "agreement_between_methods": {"the_level_lies": {"in the gap's upper half": "HSE06, DD-r²SCAN, HISS and r²SCAN"}, "the_lower_barrier_on_the_curves_is": {"the electron's": "HSE06, DD-r²SCAN, HISS and r²SCAN"}, "the_electron's_capture_is": {"not inverted": "HSE06, DD-r²SCAN, HISS and r²SCAN"}, "the_hole's_capture_is": {"inverted": "HSE06, DD-r²SCAN, HISS and r²SCAN"}, "range_of_λ_among_the_hybrids_as_percent_of_its_mean": 11}, "atoms_in_HSE06": {"orbital_that_takes_the_carrier": "By Löwdin's projections at x = 0.5 and one k-point, which can make like atoms differ, it has 28% on Si1 (mostly p), 11% on Al1 (mostly p), 11% on Al2 (mostly p), 8% on N2 (mostly p), 8% on N1 (mostly p) and 5% on N5 (mostly p), and 4% on the half of the atoms that is furthest from the defect.", "bonds_and_near_distances_that_change_most_Å_from_0_to_-1": ["N4–Si1 1.907 → 2.527", "Al2–Si1 2.835 → 2.451", "Al1–Si1 2.831 → 2.454", "N4–Al5 1.938 → 1.845", "Al4–N4 1.934 → 1.843", "Al3–N4 1.942 → 1.855"], "columns": "atom | place at x = 0, in Å from the defect's middle | move to x = 1, in Å | moments at x = 0 and 1, in μB | Bader charges likewise", "nearest_atoms": ["Si1 | 0.00 0.00 0.00 | 0.36 0.21 0.12 | 0.22 0.00 | 2.66 1.66", "N1 | -0.24 1.64 -0.69 | -0.03 0.03 -0.03 | 0.08 0.00 | -2.52 -2.46", "N2 | 1.30 -1.03 -0.69 | 0.01 -0.04 -0.03 | 0.08 0.00 | -2.51 -2.46", "N3 | -0.19 -0.11 1.79 | 0.02 0.01 0.03 | 0.05 0.00 | -2.48 -2.47", "N4 | -1.57 -0.91 -0.59 | -0.16 -0.09 -0.04 | 0.00 0.00 | -2.44 -2.38", "Al1 | 1.38 2.47 -0.02 | 0.04 -0.06 0.02 | 0.11 0.00 | 2.46 2.46", "Al2 | 2.83 -0.04 -0.03 | -0.03 0.06 0.02 | 0.11 0.00 | 2.46 2.46", "Al3 | -1.69 -0.97 -2.53 | -0.03 -0.01 0.04 | 0.00 0.00 | 2.48 2.48", "Al4 | -1.69 -2.76 -0.06 | -0.03 0.01 -0.02 | 0.00 0.00 | 2.48 2.48", "Al5 | -3.24 -0.08 -0.06 | -0.01 -0.03 -0.02 | 0.00 0.00 | 2.48 2.48", "N5 | 2.98 1.72 -0.69 | 0.07 0.04 -0.04 | 0.04 0.00 | -2.53 -2.50"]}, "curves_in_HSE06": {"columns": "x | Q in u½Å | the cell's energy in eV above its own minimum, of Si_Al(0) | of Si_Al(-1). Brackets mark a point that the curve leaves out, as one charge's electrons are changing their state there or before it, and a dash one that wasn't obtained.", "points": ["-0.77 | -2.04 | 2.703 | –", "-0.61 | -1.61 | 1.446 | (2.444)", "-0.44 | -1.16 | 0.651 | (1.779)", "-0.27 | -0.71 | 0.210 | (1.418)", "0.00 | 0.00 | 0.000 | (1.048)", "0.25 | 0.66 | 0.129 | 0.705", "0.50 | 1.32 | 0.464 | 0.366", "0.75 | 1.98 | 0.977 | 0.105", "1.00 | 2.64 | 1.674 | 0.000", "1.30 | 3.43 | 2.793 | 0.194", "1.51 | 3.99 | 3.838 | 0.628", "1.74 | 4.60 | 5.204 | 1.425", "1.97 | 5.20 | 6.873 | 2.623"]}, "host_crystal": {"primitive_cell_Å": ["3.1071 0.0000 0.0000", "-1.5536 2.6908 0.0000", "0.0000 0.0000 4.9789"], "supercell_matrix": [[-4, 0, 0], [1, -2, 2], [2, 5, 0]], "nearest_image_Å": 12.4, "means_over_directions_in_r²SCAN": {"optical_permittivity": 4.24, "static_permittivity": 8.23, "mean_longitudinal_optical_phonon_meV": 113}, "masses_of_one_band_and_valley_in_HSE06": {"electron": {"density_of_states": 0.3, "harmonic_mean": 0.3}, "hole": {"density_of_states": 1.6, "harmonic_mean": 0.64}}}, "notes_on_the_results": {"notes_with_values_in_HSE06_unless_they_name_another_method": ["Si_Al(0) is never the lowest charge (a negative U), by at least 0.15 eV: +1 and -1 are equal at 5.53 eV from the valence band's edge.", "At the other charge's structure Si_Al(-1) has a lower electronic state than the one whose values are given: by 0.08 eV in DD-r²SCAN (net spin 0 μB)."]}, "run_times": ["HSE06 relaxation and search for lower electronic states in our DFT code, 3 runs (160 atoms): 18 to 26 s each on one H100.", "HSE06 in our DFT code: both charges' relaxations, the points of both curves, and the searches for lower electronic states (160 atoms): 184 s on one H100.", "HSE06 relaxation of the perfect supercell, and band edges in the primitive cell, in our DFT code (160 atoms): 16 s on one H200.", "HSE06 electron–phonon couplings with the band edges in our DFT code (160 atoms): 38 s on one H100.", "DD-r²SCAN in our DFT code: both charges' relaxations, the points of both curves, and the searches for lower electronic states (160 atoms): 183 s on one H100.", "DD-r²SCAN relaxation of the perfect supercell, and band edges in the primitive cell, in our DFT code (160 atoms): 17 s on one H200.", "HISS in our DFT code: both charges' relaxations, the points of both curves, and the searches for lower electronic states (160 atoms): 166 s on one H100.", "HISS relaxation of the perfect supercell, and band edges in the primitive cell, in our DFT code (160 atoms): 34 s on one H200.", "r²SCAN in our DFT code: both charges' relaxations, the points of both curves, and the searches for lower electronic states (160 atoms): 423 s on 32 vCPUs (AMD EPYC).", "r²SCAN relaxation of the perfect supercell, and band edges in the primitive cell, in our DFT code (160 atoms): 12 s on one H200."]}